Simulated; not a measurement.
{"formula": "Cd3AsI2Cl", "space_group": "Pm", "property": "electric field gradients and quadrupole couplings", "method": {"name": "r²SCAN+rVV10", "program": "dft", "known_error": "In our tests on 74 crystals, 83 quadrupole couplings of various elements lay typically 10% from the measured ones, and within 25% four times in five, though small ones can be far off."}, "notes": ["The gradients are for atoms at rest. Vzz is the tensor's principal value of largest size. A coupling is the size of eQVzz/h, for the isotope's tabulated quadrupole moment Q (Stone, IAEA, INDC(NDS)-0833, 2021). A site's number counts its element's sites in the structure's order.", "Spin–orbit coupling is left out, which can move the gradients at and beside I. In our tests it moved some heavy elements' by next to nothing, and Bi's in Bi₂Se₃ by over half.", "The remaining notes are on the crystal's structure and ground state.", "The gap in r²SCAN+rVV10 is typically 20 to 30% too narrow, by our tests."], "caution": "The crystal's structure or ground state is in some doubt; see the notes after the results.", "structure": {"cell": {"a": 6.942, "b": 4.552, "c": 7.35, "beta": 80.82}, "sites": [["Cd", "1a", 0, 0, 0], ["Cd", "1a", 0.1968, 0, 0.4756], ["Cd", "1b", 0.4735, 0.5, 0.8327], ["As", "1a", 0.3242, 0, 0.7813], ["I", "1a", 0.8236, 0, 0.3688], ["I", "1b", 0.3641, 0.5, 0.2566], ["Cl", "1b", 0.8396, 0.5, 0.8719]], "relaxed_in": "r²SCAN+rVV10", "starting_structure": "a calculated one, made by putting other elements into a structure from the Materials Project or the Crystallography Open Database and relaxing it with the learned potential PET-OMat"}, "values": {"sites": {"Cd1": {"Vzz_1e21_V_per_m2": -18.5, "asymmetry": 0.09}, "Cd2": {"Vzz_1e21_V_per_m2": -14.9, "asymmetry": 0.02}, "Cd3": {"Vzz_1e21_V_per_m2": -19.8, "asymmetry": 0.79}, "As": {"Vzz_1e21_V_per_m2": -2.78, "asymmetry": 0.77, "isotope": "75As", "quadrupole_coupling_size_MHz": 20.9, "highest_NQR_line_MHz": 11.4}, "I1": {"Vzz_1e21_V_per_m2": -41.5, "asymmetry": 0.33, "isotope": "127I", "quadrupole_coupling_size_MHz": 690, "highest_NQR_line_MHz": 203}, "I2": {"Vzz_1e21_V_per_m2": -30.3, "asymmetry": 0.1, "isotope": "127I", "quadrupole_coupling_size_MHz": 505, "highest_NQR_line_MHz": 151}, "Cl": {"Vzz_1e21_V_per_m2": -8.79, "asymmetry": 0.24, "Vzz_axis": "at 78° to its shortest bond (to Cd)", "isotope": "35Cl", "quadrupole_coupling_size_MHz": 17.4, "highest_NQR_line_MHz": 8.76}}}, "ground_state": {"method": "r²SCAN+rVV10", "program": "dft", "energy_above_hull_meV_per_atom": 38, "magnetic_order": "none"}, "notes_on_the_results": {"notes": ["By Löwdin's projections, Cl's p orbital along the axis of Vzz holds 1.97 electrons, and the two across it 1.88 each on average. These counts move charge from anions to cations, so they compare only between sites with like neighbours, and to about 0.03 electron. In our tests an imbalance of under 0.2 electron followed the gradient poorly.", "The remaining notes are on the crystal's structure and ground state.", "The crystal's relaxation moved far from the starting structure."]}, "run_times": {"this_property": ["r²SCAN+rVV10 single point with electric field gradients (7 atoms, 168 k-points): 41 s on 4 vCPUs (Intel Xeon).", "r²SCAN+rVV10 single point (7 atoms, 168 k-points): 54 s on 4 vCPUs (Intel Xeon).", "Together these used 6.3 vCPU-minutes."]}}